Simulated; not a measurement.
{"formula": "Sc2HfCo5B2", "space_group": "P4/mbm", "property": "relaxed structure and formation energy", "method": {"name": "r²SCAN", "program": "dft", "known_error": "On magnetic metals in our tests, it missed measured formation enthalpies by 0.08 eV per atom and volumes by 2% on average. Its competing phases and elements may have used any of our builds. Put on one zero, their energies agreed within 0.13 meV per atom in nine of ten, but about one magnetic run in fifty ended in another state."}, "notes": ["A learned potential took the relaxation's first steps, and DFT finished it. No distortion of lower symmetry was looked for, except any that an order of spins or orbitals brings, so the crystal may be unstable against one.", "The values with spin–orbit coupling rest on a further run, with no atom moved and the spins started along c. All the others leave it out.", "The hull is built from a list of measured and predicted phases of these elements, in the same method. Most of those were relaxed by a learned potential and then loosely by DFT, which in a few left the potential's cell as it was.", "In our tests the cohesive energies of 22 transition metals missed by 0.4 eV per atom on average, and a compound carries its elements' errors in proportion.", "The states at the Fermi level are averaged over about 0.1 eV.", "A label such as Co1 counts that element's sites, in the structure's order.", "Our list of phases has no other structure of this formula, so none was compared.", "r²SCAN puts the magnetic metals Cr, Fe and Co too low in energy beside many of their compounds, so one that has been made can seem unstable, most of all where that element is among its competing phases. In our tests, the formation energies of CoSb, Co₂P, Zr₂Co, HfCo₂, FeGe, FeSi and Cr₃Si lay about 0.1 to 0.2 eV per atom above measured ones, but those of Pt's alloys with Cr or Fe (CrPt₃, FePt, FePt₃ and Fe₃Pt) lay about as far below.", "r²SCAN can give a metal moments that are too large, or that the real one lacks, and can choose the wrong order."], "caution": "Some of these results are doubtful; see the notes after them.", "structure": {"cell": {"a": 8.909, "c": 3.018}, "sites": [["Sc", "4g", 0.1749, 0.6749, 0], ["Hf", "2a", 0, 0, 0], ["Co", "2c", 0, 0.5, 0.5], ["Co", "8j", 0.0698, 0.2299, 0.5], ["B", "4g", 0.3822, 0.8822, 0]], "relaxed_in": "r²SCAN", "before_relaxation": {"source": "a calculated one from the Alexandria database", "space_group": "P4/mbm", "cell": {"a": 8.897, "c": 3.051}, "sites": [["Sc", "4g", 0.1744, 0.6744, 0], ["Hf", "2a", 0, 0, 0], ["Co", "2c", 0, 0.5, 0.5], ["Co", "8j", 0.0706, 0.2295, 0.5], ["B", "4g", 0.3818, 0.8818, 0]]}}, "values": {"formation_energy_eV_per_atom": -0.45, "energy_above_hull_meV_per_atom": 36, "cohesive_energy_eV_per_atom": 5.49, "band_gap_eV": 0.0, "states_at_fermi_level_per_eV_per_atom": 0.21, "unenhanced_sommerfeld_coefficient_mJ_per_K2_per_mol_of_atoms": 0.49, "density_g_per_cm3": 8.11, "volume_Å3_per_atom": 11.97, "magnetic_order": "ferrimagnetic", "kind_of_order_is_decided_in_this_method": false, "net_moment_μB_per_formula_unit": 0.28, "formation_energy_with_spin_orbit_eV_per_atom": -0.453, "band_gap_with_spin_orbit_eV": 0.0, "states_at_fermi_level_with_spin_orbit_per_eV_per_atom": 0.21, "dimensions_of_bonding": 3, "is_polar": false, "nearest_neighbours_Å": {"Co–B": 2.07, "Sc–B": 2.61, "Hf–Co": 2.62}, "neighbours": {"Sc": "3 B (1 at 2.61 and 2 at 2.66 Å), 10 Co (2 at 2.67, 4 at 2.77 and 4 at 2.78 Å), 2 Sc at 3.02 Å and 2 Hf at 3.29 Å", "Hf": "8 Co at 2.62 Å, 2 Hf at 3.02 Å and 4 Sc at 3.29 Å", "Co1": "4 B at 2.12 Å, 4 Co at 2.49 Å and 4 Sc at 2.67 Å", "Co2": "2 B at 2.07 Å (93° apart), 2 Co at 2.49 and 2.52 Å, 2 Hf at 2.62 Å and 4 Sc (2 at 2.77 and 2 at 2.78 Å)", "B": "6 Co (4 at 2.07 and 2 at 2.12 Å) and 3 Sc (1 at 2.61 and 2 at 2.66 Å) [BCo₆Sc₃ tricapped trigonal prism]"}, "lowest_mixture_of_other_formulas": [{"formula": "ScCo2", "space_group": "Fd-3m", "share_of_atoms": 0.6, "formation_energy_eV_per_atom": -0.275, "structure_is_from": "the Materials Project"}, {"formula": "HfB2", "space_group": "P6/mmm", "share_of_atoms": 0.3, "formation_energy_eV_per_atom": -1.07, "structure_is_from": "the Materials Project"}, {"formula": "Co", "share_of_atoms": 0.1}], "energy_above_that_mixture_meV_per_atom": 36}, "notes_on_the_results": {"notes": ["Another order lies about as low in the rougher runs, and the net moment is small, so the kind of order isn't decided.", "The formation energy is relative to hcp Sc (ferromagnetic in r²SCAN, unlike the real metal; the moments lower that metal by about 40 meV per Sc atom), hcp Hf, ferromagnetic fcc Co (lower in r²SCAN than its usual form) and α-rhombohedral B.", "Its electrons could fill whole bands, but these overlap the next by at least 1.26 eV."]}, "run_times": {"relaxation_and_ground_state": ["The learned potential PET-OMat, first guess at the structure, which DFT may not use (20 atoms): 11 s on 4 vCPUs (AMD EPYC).", "r²SCAN single point, 5 runs (spin-polarised): from 3.3 min (20 atoms, 40 k-points) to 6.7 min (40 atoms, 128 k-points, light settings) on 16 vCPUs (AMD EPYC), summing to 27 min.", "r²SCAN relaxation, 3 runs (20 atoms, 162 k-points, spin-polarised, 5 steps): 24 to 44 s each on 16 vCPUs (AMD EPYC), summing to 97 s.", "r²SCAN single point (20 atoms, 224 k-points, light settings): 22 s on 4 vCPUs (Intel Xeon).", "r²SCAN single point, 77 runs (20 atoms, spin-polarised): from 12 s to 2.4 min (both of those: 224 k-points, light settings) on 16 vCPUs, summing to 52 min.", "r²SCAN single point with band energies (20 atoms, 352 k-points, bands at 131 k-points, spin-polarised): 56 s on 16 vCPUs (AMD EPYC).", "r²SCAN single point with density of states (20 atoms, 108 k-points, 864-point k-mesh for the density of states, spin-polarised): 31 s on 16 vCPUs (AMD EPYC).", "r²SCAN+SOC single point with density of states (20 atoms, 108 k-points, 864-point k-mesh for the density of states): 2.1 min on 16 vCPUs (AMD EPYC).", "Together these used 22 vCPU-hours."]}}